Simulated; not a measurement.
{"subject": "Segregation of Mo to the coincidence interface of Rh(111) with Al-terminated α-Al2O3(0001)", "series": ["Guests at the coincidence interface of Rh(111) with Al-terminated α-Al2O3(0001), in which the guest changes", "Mo at the interfaces of Rh (fcc), in which the other material or the faces that meet changes"], "method": "Plane-wave PAW r²SCAN, at a cutoff of 540 eV, with no spin–orbit coupling, zero-point energy or entropy. The periodic cell has 164 sites and one guest for every 0.75 nm² of the interface, 9.3 Å from its images. Its size is fixed, and its second interface, whose atoms are held, is 15.2 Å away across the Rh. The learned potential PET-MAD proposed forms at the interface from 19 starts. r²SCAN relaxed 4 of those forms, mostly the likeliest to be lowest. The perfect crystal, in a cell of 108 sites, was searched likewise. The starts had the guest both on sites and in holes, and an atom that it replaces goes to the perfect crystal. A guest beside a vacancy wasn't tried, and a large one may lie lower there. Nor was it tried on the sites of the Al2O3 or inside that, where it may lie lower. Relaxations ran to 0.015 eV/Å, looser than the program's default, on 6 k-points with a Gaussian smearing of 0.25 eV. Each energy is a single point on 33 k-points, at a smearing of 0.15 eV, with a search for lower electronic states, extrapolated to no smearing. In those the program solves a few k-points and interpolates to the rest, which isn't its default, and the search's trials take a coarser mesh. The other cells' meshes are about as dense. The other methods are such single points on r²SCAN's lowest structures, scaled to their own volume of Rh: PBEsol (510 eV, lengths × 0.9943) and RPBE (510 eV, lengths × 1.0142). Neighbours are an element's atoms up to 1.25 times as far as its nearest. A Bader charge is left out where the program warned that the basins are ill-defined. A segregation energy is a form's energy less that of the guest's lowest form in the perfect crystal, so a negative one means that the interface binds it. Whether the guest would dissolve or precipitate isn't tested.", "known_errors": "In our tests on 6 cases at interfaces, twice the area moved the lowest segregation energy by 0.04 eV on average (8% of the mean size, and at most 0.11 eV), and the change in the work of separation by 0.07 eV on average (8% of the mean size, and at most 0.18 eV). Harder searches on other potentials found a form over 0.05 eV lower, in the bulk or at the interface, in none of 20 random cases, and on the faces in 4 of 20. None of those tests had a compound wire or SiO2. ", "lab_check": "Too few measurements could be compared to pass or fail our segregation energies at interfaces. Against the only one, a loosely measured enthalpy at Al's interface with Al₂O₃, r²SCAN bound the guest too weakly, by 57% of the measured size.", "clean_interface": {"method": "r²SCAN", "surface_cells_of_wire_and_partner": [3, 1], "angle_between_their_shortest_lattice_vectors_deg": 30.0, "wire_strain_percent": 0, "partner_principal_strains_percent": [-2.2, -2.2], "wire_thickness_A": 15.2, "partner_thickness_A": 9.7, "wire_atoms_in_a_full_layer": 12, "wire_atoms_added_at_the_interface": 0, "wires_outer_layers": [{"atoms": 12, "spacing_from_the_partners_first_layer_A": 1.94}], "pairs_across_the_interface": {"Rh-Al": {"shortest_A": 2.54, "within_3.16_A": {"pairs_per_nm2": 16.0, "mean_A": 2.54}}, "Rh-O": {"shortest_A": 2.33, "within_2.5_A": {"pairs_per_nm2": 16.0, "mean_A": 2.33}}}, "work_of_separation_J_m2": 1.43, "work_of_parting_one_layer_within_the_wire_J_m2": 4.7, "found_by": "learned potentials' searches over translations and the number of the wire's atoms, with the lowest forms relaxed in r²SCAN. The orientation and termination were chosen, and the interface was kept sharp.", "works_between_the_materials": "They're of this form in a slab with the oxide's far face bare, since a second interface raises them."}, "doubts": ["Some of these results are doubtful; see the notes after them."], "in_the_perfect_crystal": [{"form": "in place of Rh", "r²SCAN": {"site_without_the_guest": {"neighbours": "12 Rh at a mean 2.69 Å", "Voronoi_volume_A3": 13.7}, "guest_to_neighbours_A": {"Rh": [2.67, 2.67, 2.67, 2.67, 2.67, 2.67, 2.67, 2.67, 2.67, 2.67, 2.67, 2.67]}, "guest_Voronoi_volume_A3": 13.5, "largest_move_of_the_host_A": 0.03, "guest_Bader_charge_e": 1.08}}], "at_the_interface": [{"form": "in place of Rh, 3.1 Å from the plane", "such_places_per_nm2": 5.33, "r²SCAN": {"site_without_the_guest": {"neighbours": "12 Rh at a mean 2.68 Å", "Voronoi_volume_A3": 13.5}, "guest_to_neighbours_A": {"Rh": [2.62, 2.62, 2.62, 2.66, 2.66, 2.66, 2.66, 2.66, 2.66, 2.69, 2.7, 2.7]}, "guest_Voronoi_volume_A3": 13.3, "largest_move_of_the_host_A": 0.03, "guest_Bader_charge_e": 1.11, "segregation_energy_eV": -0.28}}, {"form": "in place of Rh, 3.2 Å from the plane", "such_places_per_nm2": 5.33, "r²SCAN": {"site_without_the_guest": {"neighbours": "12 Rh at a mean 2.68 Å", "Voronoi_volume_A3": 13.5}, "guest_to_neighbours_A": {"Rh": [2.63, 2.63, 2.63, 2.66, 2.66, 2.66, 2.66, 2.67, 2.67, 2.69, 2.69, 2.69]}, "guest_Voronoi_volume_A3": 13.3, "largest_move_of_the_host_A": 0.03, "guest_Bader_charge_e": 1.12, "segregation_energy_eV": -0.28}}, {"form": "in place of Rh, 3.1 Å from the plane (the roomiest site)", "such_places_per_nm2": 5.33, "r²SCAN": {"site_without_the_guest": {"neighbours": "12 Rh at a mean 2.70 Å", "Voronoi_volume_A3": 13.8}, "guest_to_neighbours_A": {"Rh": [2.66, 2.66, 2.66, 2.66, 2.66, 2.66, 2.68, 2.68, 2.68, 2.7, 2.7, 2.7]}, "guest_Voronoi_volume_A3": 13.6, "largest_move_of_the_host_A": 0.03, "segregation_energy_eV": -0.22}}, {"form": "in place of Rh, 1.0 Å from the plane (the tightest site)", "such_places_per_nm2": 15.99, "r²SCAN": {"site_without_the_guest": {"neighbours": "1 O at a mean 2.33 Å, 1 Al at a mean 2.54 Å and 9 Rh at a mean 2.69 Å", "Voronoi_volume_A3": 13.5}, "guest_to_neighbours_A": {"O": [2.26], "Rh": [2.55, 2.56, 2.58, 2.58, 2.61, 2.62, 2.62, 2.83, 2.83], "Al": [2.73]}, "guest_Voronoi_volume_A3": 13.0, "largest_move_of_the_host_A": 0.14, "guest_Bader_charge_e": 1.12, "segregation_energy_eV": 0.34}}], "lowest_form": {"segregation_energy_eV": {"r²SCAN": -0.28, "PBEsol": -0.3, "RPBE": -0.29}, "agreement": "The methods agree on the sign. In r²SCAN, PBEsol and RPBE the interface binds the guest. They span 0.02 eV, or 7% of the largest."}, "cohesion": {"method": "The cell is parted between its two materials by 13 Å of vacuum, with a dipole correction, and relaxed. The change in the work of separation is the guest's energy on the faces less that in its lowest form at the interface (Rice and Wang's measure), so a positive one strengthens it and a negative one embrittles it. This is ideal brittle parting, with no plasticity, and it matters only as far as the guest gathers there. r²SCAN relaxed 1 of the potential's forms on the faces. The two materials stay joined at the cell's second interface.", "lab_check": "This sort missed its lab check, of the sign of a guest's effect on adhesion. With the guest in the lowest form that counted on either face, r²SCAN (in some cases r²SCAN+rVV10) had the right sign in 12 of 13 cases where it lowers a measured adhesion, and in 6 of 11 where it raises one (3 of 11 before we found values on oxides' faces unsound, and stopped counting them). With the guest kept on the wire's face those were 9 of 13 and 9 of 11. Most of the measurements are loose, and a bare face can be far more reactive than a real one.", "doubts": ["Some of these results are doubtful; see the notes after them."], "with_the_guest_on_the_face_of_the_wire": {"form": "in place of Rh, 2.1 Å beneath the outermost plane of the face of Rh", "r²SCAN": {"site_without_the_guest": {"neighbours": "12 Rh at a mean 2.68 Å", "Voronoi_volume_A3": 13.5}, "guest_to_neighbours_A": {"Rh": [2.59, 2.59, 2.59, 2.66, 2.66, 2.66, 2.66, 2.66, 2.66, 2.73, 2.73, 2.73]}, "guest_Voronoi_volume_A3": 13.3, "largest_move_of_the_host_A": 0.03, "guest_Bader_charge_e": 1.13, "change_in_work_function_eV": -0.05, "segregation_energy_eV": -0.36}, "change_in_work_of_separation_eV_per_guest": {"r²SCAN": -0.08, "PBEsol": -0.05, "RPBE": -0.05}, "at_this_coverage": {"r²SCAN": {"J_m2": -0.02, "percent_of_the_clean_work": -1.2}}, "agreement": "In r²SCAN it lowers the work of this parting, which may not be the easiest. In PBEsol and RPBE the value is within 0.05 eV of zero. They span 0.03 eV, or 38% of the largest."}, "with_the_guest_on_the_face_of_the_other_material": "No value is given. In this cell a guest there can trade electrons with the wire, through the second interface, which it couldn't once they were parted. ", "notes_on_the_results": {"doubts": ["In r²SCAN, on the faces, the cell without the guest is magnetic, which may be an artefact."]}}, "structure": {"about": "The lowest form at the interface, relaxed in r²SCAN, in Å, from the guest outwards. The interface is normal to z.", "cell": [[8.062, 4.655, 0.0], [-8.062, 4.655, 0.0], [0.0, 0.0, 24.9]], "atoms": "Mo 0.00 0.00 0.00; Rh -0.08 1.52 2.13; Rh 1.36 -0.70 2.13; Rh -1.28 -0.83 2.13; Rh -1.33 2.30 -0.05; Rh 2.66 0.00 -0.05; Rh -1.33 -2.30 -0.05; Rh -2.66 0.00 -0.02; Rh 1.33 2.31 -0.02; Rh 1.34 -2.31 -0.02; Rh -1.34 0.77 -2.21; Rh 1.34 0.77 -2.21; Rh 0.00 -1.54 -2.21; Rh 2.75 1.51 2.15; Rh -2.69 1.63 2.15; Rh -0.07 -3.14 2.15; Rh -2.69 -1.55 -2.22; Rh 0.00 3.11 -2.22; Rh 2.69 -1.55 -2.22; Rh -1.28 3.84 2.14; Rh 3.97 -0.82 2.14; Rh -2.69 -3.03 2.14; Rh -4.03 2.33 -0.04; Rh 4.03 2.33 -0.04; Rh 0.00 -4.65 -0.04; Rh -4.03 0.77 -2.21; Rh 2.69 3.10 -2.21; Rh 1.34 -3.88 -2.21; Rh 4.03 0.77 -2.21; Rh -1.34 -0.77 -4.41; Rh 0.00 1.55 -4.41; Rh 1.34 -0.78 -4.41; Rh -4.11 -0.82 2.15; O -1.26 -0.86 4.49; O -0.11 1.52 4.49; O 1.38 -0.66 4.49; Al -2.69 0.00 4.09; Al 1.35 2.33 4.09; Al 1.34 -2.33 4.09; Rh -5.37 0.00 -0.05; Rh 5.37 0.00 -0.01; Rh -2.70 1.56 -4.44; Rh 2.70 1.56 -4.43; Rh 0.00 -3.12 -4.44; Al 0.00 0.00 5.46; O -2.65 1.67 4.48; O -0.12 -3.13 4.48; O 2.77 1.46 4.48; Rh -5.30 1.51 2.14; O -2.65 -2.99 4.48; O -1.26 3.79 4.48; O 3.91 -0.81 4.48; Rh 5.38 -1.55 -2.21; Rh -1.34 3.87 -4.42; Rh -2.68 -3.10 -4.42; Rh 4.03 -0.77 -4.42; Rh 2.68 -3.10 -4.42; Rh 1.35 3.88 -4.42; Rh -4.03 -0.77 -4.42; O -4.15 -0.81 4.48; Al -1.34 -2.32 5.72; Al -1.34 2.33 5.72; Al 2.69 0.00 5.72; Rh 0.00 0.00 -6.60; Al 5.38 0.00 4.09; O -1.26 0.72 6.65; O 0.01 -1.45 6.65; O 1.26 0.73 6.65; O -5.29 1.46 4.48; Rh -6.72 -0.69 2.14; Rh 6.72 0.78 -2.21; Rh -2.69 0.00 -6.63; Rh 1.34 2.33 -6.63; Rh 1.34 -2.33 -6.63; Rh -1.34 2.33 -6.63; Rh -1.34 -2.33 -6.63; Rh 2.69 0.00 -6.63; Al -4.03 2.33 5.46; Al -4.03 -2.33 5.46; O -2.77 -1.60 6.64; O 0.01 3.20 6.64; O 2.77 -1.61 6.64; O -4.02 0.87 6.64; O 1.26 -3.92 6.64; O 2.77 3.05 6.64; O 4.04 0.87 6.64; Al -5.37 0.00 5.71; Al -2.69 0.00 7.58; Al 1.35 -2.33 7.58; Al 1.35 2.33 7.58; Al 0.00 0.00 8.06; O -6.68 -0.66 4.48; Rh -4.03 -2.33 -6.61; Rh -4.03 2.33 -6.61; Rh 5.38 0.00 -6.63; Rh -5.37 0.00 -6.63; O 5.29 -1.59 6.64; Rh 0.00 -1.54 -8.80; Rh -1.33 0.77 -8.80; Rh 1.33 0.77 -8.80; O -1.44 -0.74 8.85; O 1.37 -0.88 8.85; O 0.09 1.62 8.85; Al 5.38 0.00 7.58; Al -4.03 -2.33 8.06; Al -4.03 2.33 8.06; Rh 0.00 3.12 -8.79; Rh -2.70 -1.56 -8.79; Rh 2.70 -1.56 -8.79; O -2.67 1.45 8.85; O 0.08 -3.03 8.85; O 2.59 1.59 8.85; O 6.80 0.72 6.64; Rh -4.03 0.79 -8.80; Rh 2.70 3.10 -8.80; Rh 1.33 -3.88 -8.80; Rh 4.03 0.79 -8.80; O -3.95 -0.71 8.85; O 1.37 3.77 8.85; O 2.59 -3.07 8.85; Al -8.06 0.00 5.46; O 4.12 -0.70 8.85; Al -1.34 -2.33 9.91; Al -1.34 2.33 9.91; Al 2.69 0.00 9.91; Rh 5.36 -1.56 -8.80; Rh -8.06 0.00 -6.61; O 5.40 1.44 8.85; Al -2.69 0.00 10.16; Al 1.35 -2.33 10.16; Al 1.35 2.33 10.16; Rh -1.35 -0.78 -10.96; Rh 0.00 1.56 -10.96; Rh 1.36 -0.78 -10.96; O 6.62 -0.74 8.85; Rh 6.73 0.77 -8.80; O -1.38 0.84 11.03; O -0.04 -1.62 11.03; O 1.42 0.78 11.03; Al -5.37 0.00 9.91; Rh -2.67 1.55 -10.96; Rh 0.00 -3.09 -10.96; Rh 2.68 1.54 -10.96; Al -8.06 0.00 8.06; O -2.61 -1.55 11.03; O -0.04 3.04 11.03; O 2.65 -1.48 11.03; Al 5.38 0.00 10.16; Al 0.00 0.00 11.62; Rh -2.67 -3.11 -10.96; Rh -1.35 3.87 -10.96; Rh -4.03 -0.76 -10.96; Rh 4.03 -0.76 -10.96; O -2.61 3.10 11.03; O -1.38 -3.81 11.03; O 3.99 0.71 11.03; O -4.07 0.71 11.03; Rh -5.38 1.54 -10.96; O -5.41 -1.48 11.03; Al -4.03 -2.33 11.62; Al -4.03 2.33 11.62; Rh -6.71 -0.78 -10.96; O -6.64 0.78 11.03; Al -8.06 0.00 11.62"}, "notes_on_the_results": {"doubts": ["In r²SCAN, at the interface, the cell without the guest is magnetic, which may be an artefact."]}, "run_times": ["relaxations with the learned potential PET-MAD, which propose the guest's sites, 3 runs (108 to 164 atoms): 95 to 170 s each on 16 vCPUs (AMD EPYC, Intel Xeon).", "r²SCAN relaxation, 10 runs (108 to 164 atoms): 141 to 3,132 s each on 8 vCPUs (AMD EPYC, Intel Xeon).", "r²SCAN single point, with a search for lower electronic states, in the DFT code, 4 runs (108 to 164 atoms): 40 to 174 s each on one H100.", "r²SCAN single point, with a search for lower electronic states, in the DFT code (108 atoms): 671 s on 16 vCPUs (Intel Xeon).", "PBEsol stresses of the perfect crystal, for its lattice, in the DFT code (1 atoms): 6 s on 16 vCPUs (AMD EPYC).", "PBEsol single point, with a search for lower electronic states, in the DFT code (108 atoms): 214 s on 16 vCPUs (Intel Xeon).", "PBEsol single point, with a search for lower electronic states, in the DFT code, 2 runs (108 to 164 atoms): 31 to 33 s each on one H200.", "RPBE stresses of the perfect crystal, for its lattice, in the DFT code (1 atoms): 5 s on 16 vCPUs (AMD EPYC).", "RPBE single point, with a search for lower electronic states, in the DFT code (108 atoms): 724 s on 16 vCPUs (Intel Xeon).", "RPBE single point, with a search for lower electronic states, in the DFT code, 5 runs (108 to 164 atoms): 22 to 61 s each on one H100.", "r²SCAN single point, with a search for lower electronic states, in the DFT code, 4 runs (164 atoms): 1,616 to 3,395 s each on 32 vCPUs (AMD EPYC, Intel Xeon).", "PBEsol single point, with a search for lower electronic states, in the DFT code, 3 runs (164 atoms): 32 to 54 s each on one H100.", "r²SCAN relaxation (164 atoms): 21 s on one H200.", "r²SCAN relaxation, 2 runs (164 atoms): 16 to 19 s each on one H100."]}